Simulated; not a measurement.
{"formula": "Cs2Cu2NpSe4", "space_group": "C2/m", "property": "Bader charges", "method": {"name": "r²SCAN+rVV10, with Bader's analysis of the density", "program": "our DFT code", "known_error": "In our tests on over 100 crystals, our DFT code's and VASP's mean charges of an element differed by 0.01 e in the median, and by about 0.3 e at most, in perchlorates, where our DFT code's match a calculation with all the electrons."}, "notes": ["Sites are numbered by element in the order of the structure's list, and are given only where an element's atoms differ by 0.05 e or more.", "A Bader charge is not an oxidation state: in a salt it's usually smaller, and in an alloy it also counts how the atoms share the space.", "Our own script averages the atoms' charges, and gives any maximum of the density on a bond between two like atoms of a non-metal or metalloid to those atoms.", "The values leave out spin–orbit coupling.", "The remaining notes are on the crystal's structure and ground state.", "A partly filled 5f shell has several states in r²SCAN, and a calculation can end in one that is up to 0.1 eV per atom above the lowest, with another gap and another ranking of the magnetic orders.", "The ground state's moments on neptunium are the spins alone, without the orbital moments that spin–orbit coupling brings. The real moments on neptunium, and their order, may be quite different, or they may vanish.", "r²SCAN puts the filled 5f levels of neptunium too high and the empty ones too low, so the real gap may be much wider than r²SCAN's.", "r²SCAN+rVV10 can choose the wrong magnetic order, or give one to a crystal that really has none."], "caution": "The crystal's structure or ground state is in some doubt; see the notes after the results.", "structure": {"cell": {"a": 14.986, "b": 4.138, "c": 8.353, "beta": 108.1}, "sites": [["Cs", "4i", 0.1394, 0, 0.5603], ["Cu", "4i", 0.321, 0, 0.0159], ["Np", "2a", 0, 0, 0], ["Se", "4i", 0.1957, 0, 0.1555], ["Se", "4i", 0.4777, 0, 0.2218]], "relaxed_in": "r²SCAN+rVV10", "starting_structure": "a calculated one from the Alexandria database"}, "values": {"mean_charges_e": {"Cs": 0.77, "Cu": 0.38, "Np": 1.85, "Se": -1.03}, "charges_of_unlike_sites_e": {"Se1": -0.98, "Se2": -1.09}, "mean_basin_volumes_Å3": {"Cs": 35.6, "Cu": 14.4, "Np": 20.1, "Se": 31.5}}, "ground_state": {"method": "r²SCAN+rVV10", "program": "our DFT code", "energy_above_hull_meV_per_atom": 0, "magnetic_order": "antiferromagnetic", "kind_of_order_is_decided_in_this_method": false}, "notes_on_the_results": {"notes": ["The remaining notes are on the crystal's structure and ground state.", "The magnetic order is undecided, since the lowest states are too close to rank with confidence.", "The gap depends on the order: in r²SCAN+rVV10 and on the same k-points, another state, with a net moment of 3.0 μB per formula unit, has a gap that is 0.08 eV narrower."]}, "run_times": {"this_property": ["Our DFT code, r²SCAN+rVV10 single point with Bader charges (18 atoms, 80 k-points, spin-polarised): 3.2 min on 16 vCPUs (Intel Xeon)."]}}